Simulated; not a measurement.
{"material": "PdSn₄ on AlSb(001)", "family": "metallic compounds on III–V and II–VI semiconductors", "design": {"semiconductor": "AlSb", "face": "(001)", "contact": "PdSn4"}, "method": "Our DFT code. The contact is strained by up to 7% to fit the semiconductor's face, in up to eight orientations. For each, the learned potential PET-MAD searches where the two crystals end and how their outer atoms lie. Cells are ranked by its interface energy plus its energy for straining 1 nm of the contact. The lowest four, of those within 0.4 J/m² of the lowest, are relaxed in r²SCAN with PAW at 480 eV. Each alternates semiconductor and contact, with no vacuum and two interfaces, which are searched separately. Unless the face is polar, its barrier is the mean of the two. The electrostatic potential in the semiconductor's middle places the bulk's HSE06 band edges against r²SCAN's Fermi level, and the result is the mean over the cells. A cell's k-mesh is shifted to leave out the zone's centre and its other high-symmetry points, so that r²SCAN's narrow gap holds the Fermi level back less. VASP supplied the edges' small steps from the k-mesh to the true extrema, and the valence edge's rise by spin–orbit coupling.", "check_against_measurements": {"summary": "This method failed its comparison with measurements on such contacts. Against 47 published barriers of cleanly laid contacts on III–V crystals, nearly all pure metals and two on an antimony-covered face, it was 0.30 eV off (root mean square), and 0.19 eV too low on average. The difference between two contacts on one crystal was 0.22 eV off, which is worse than the 0.17 eV of predicting none, though the difference between two semiconductors under one metal did beat that. These compounds, the ordered alloys and interface energies are unchecked. So these values are this method's, and aren't known to be a real contact's.", "properties": {}}, "no_result": "2 of its 3 searches gave no sound cell, as atoms overlapped or sank too deep into the semiconductor, no metal was left, or their runs were lost.", "run_times": ["structure search with the learned potential PET-MAD, 3 runs (53 to 111 atoms): 303 to 623 s each on 16 vCPUs (AMD EPYC)."]}